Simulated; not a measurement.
{"formula": "FeSO4", "space_group": "Cmcm", "property": "magnetic ordering temperature, exchange couplings and magnons", "method": {"name": "r²SCAN+U (U = 2.5 eV on Fe) fit to collinear orders' energies, with a classical Monte Carlo", "program": "The DFT code and UppASD 6.0.2", "known_error": "On oxides and fluorides with a U it was mostly too low, and came within a quarter of the measured ordering temperature for 7 of 9 in our first test but only 1 of 11 in a second, where it gave 0.1 to 2 times the measured one, and it was far too high for a ferromagnetic iodide."}, "notes": ["These values belong to the calculated collinear order, which may well not be the real one, and another order would have others.", "The couplings are from the energies of collinear orders, with the relaxed crystal held. 15 runs were made, in cells of up to 24 atoms. The k-meshes have 32 to 72 points.", "The model leaves out anisotropy, which can hold a collinear order against a small gain.", "The Curie–Weiss temperature is much rougher than an ordering temperature, and can have the wrong sign where couplings compete.", "A coupling's neighbours are the number of such pairs that an atom of its first site has, on average.", "With the same couplings, quantum spins S would have mean-field and Curie–Weiss temperatures (S + 1)/S times as large as these classical ones.", "With a U the couplings and magnons may still be too strong. Classical spins order too low, which can hide that in the temperature.", "The remaining notes are on the crystal's structure and ground state.", "A crystal with this formula and space group has been made, but this one began from another, predicted structure, and needn't have the same arrangement of atoms.", "In our tests on oxides, the gap in r²SCAN with a U missed measured ones by 0.5 eV on average, and was about as often too wide as too narrow.", "r²SCAN+U can choose the wrong magnetic order, or give one to a crystal that really has none."], "caution": "Some of these results are doubtful; see the notes after them.", "values": {"neel_temperature_K": null, "mean_field_temperature_K": null, "curie_weiss_temperature_K": -31, "model_keeps_the_order": false, "magnon_bandwidth_meV": null, "mean_spins_with_what_they_induce_μB": {"Fe": 4.0}, "chief_couplings": [{"pair": "Fe–Fe", "distance_Å": 3.45, "neighbours": 2, "spins": "half opposed", "J_meV": -1.73}, {"pair": "Fe–Fe", "distance_Å": 4.78, "neighbours": 4, "spins": "half opposed", "J_meV": -0.12}, {"pair": "Fe–Fe", "distance_Å": 4.97, "neighbours": 4, "spins": "half opposed", "J_meV": -0.02}, {"pair": "Fe–Fe", "distance_Å": 6.27, "neighbours": 2, "spins": "opposed", "J_meV": -0.97}, {"pair": "Fe–Fe", "distance_Å": 6.34, "neighbours": 2, "spins": "half opposed", "J_meV": -0.05}, {"pair": "Fe–Fe", "distance_Å": 6.55, "neighbours": 2, "spins": "opposed", "J_meV": -1.0}]}, "measured": ["Measured: Curie-Weiss temperature -30.5 K (orthorhombic)."], "structure": {"cell": {"a": 6.551, "b": 6.965, "c": 6.265}, "sites": [["Fe", "4c", 0, 0.1041, 0.25], ["S", "4c", 0, 0.6811, 0.25], ["O", "8f", 0, 0.1847, 0.5639], ["O", "8g", 0.1816, 0.5594, 0.25]], "relaxed_in": "r²SCAN+U (U = 2.5 eV on Fe)", "starting_structure": "a calculated one from the Alexandria database"}, "ground_state": {"method": "r²SCAN+U", "program": "dft", "energy_above_hull_meV_per_atom": 45, "magnetic_order": "antiferromagnetic"}, "notes_on_the_results": {"notes": ["They are fitted to E = −Σ J e·e over pairs of unit vectors, so a positive J favours parallel spins. There are 6 couplings, out to 6.6 Å, which take in those of longer bonds. The fit misses the energies by 0.01 meV per spin, where those energies span 6.0 meV per spin.", "All of one atom's couplings add up to: Fe +3.93 meV. In such a sum each counts as positive where it favours this order. In the model, parallel spins lie 6.0 meV per spin above this order, with the structure held.", "Cooled in UppASD, the model ends in a spiral or canted state, 0.41 meV per spin below this order. That gain is 17.4% of the cooled state's energy. In that state the Fe–Fe pairs at 3.45 Å that are parallel in this order have a mean cosine of −0.47, and the Fe–Fe pairs at 3.45 Å that are opposed in this order have a mean cosine of −0.47.", "In a classical Monte Carlo (UppASD) the cooled state orders at 7.8 K, against 18 K in mean field. Since that state isn't the collinear order that was calculated, neither of its temperatures is given as a value.", "The remaining notes are on the crystal's structure and ground state.", "The crystal lies 45 meV per atom above another structure of this formula, one from the Materials Project in space group Cmcm too but with its atoms arranged differently."]}, "run_times": {"this_property": ["r²SCAN+U single point (24 atoms, 32 k-points, spin-polarised): 9 s on 16 vCPUs (Intel Xeon).", "r²SCAN+U single point, 14 runs (spin-polarised): from 12 s (12 atoms, 72 k-points) to 53 s (24 atoms, 32 k-points) on 4 vCPUs (Intel Xeon), summing to 6.8 min.", "UppASD, classical Heisenberg Monte Carlo temperature scan with the model's ground state (4 spins and 32 couplings per cell, supercells of some thousands of spins): 37 s on 16 vCPUs (AMD EPYC).", "Together these used 39 vCPU-minutes."]}}